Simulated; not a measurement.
{"material": "amorphous Ge₂₄Sn₁₄Te₆₂", "family": "selector and phase-change alloys", "design": {"base": "Te", "second": "Ge", "second_percent": 24, "third": "Sn", "third_percent": 14, "fourth": null, "fourth_percent": 0}, "nominal_atomic_percent": {"Ge": 24.0, "Sn": 14.0, "Te": 62.0}, "method": "One cell of this glass, which learned potentials quenched from the melt and DFT then relaxed. One cell's values scatter about the glass's. The melts were cooled under a load, which was chosen to bring six trial glasses near their measured densities. So fast a quench leaves more disorder than a real glass has, and the composition may really crystallise or unmix. VASP then calculated the cells in r²SCAN+rVV10 at one k-point, without spin. A cell counts as relaxed if no force is over 0.15 eV/Å. A learned potential proposes how the ions follow a strain or a field, and directions in which it slides are pinned. That can leave one cell's modulus a fifth too high. The moduli are Voigt's averages, an upper bound. Neighbours are counted within 0.4 Å of the sum of their covalent radii but not across four-membered rings, and their means are over the atoms. The mean bond length averages each kind of bond's median. The formation energy is from the elements' crystals and molecules, whose runs had their own cutoff and k-meshes, with no correction. The electrons' responses are plain r²SCAN's. The spectrum is of independent electrons on a finer mesh, with the empty bands raised by HSE06's shift. Tauc's line is fitted where α is 100,000 to 400,000 per cm. The index is at 1550 nm, from that spectrum alone. The index leaves out the defects' absorption, below the Tauc gap or under 0.25 eV in r²SCAN. A nearly gapless cell's index can be a fifth from the others'.", "check_against_measurements": {"summary": "Against measurements on chalcogenide films and glasses, this method's mean error, and its root-mean-square error in a change, were: density 3% low and 4% (32 cases, and 1 with no value); Young's modulus 14% low and 20% (32 cases); index 7% high and 11% (18 cases); dielectric constant κ 4% high and 24% (8 cases, and 2 with no value); Tauc gap 22% low and 29% (27 cases). Over amorphous materials of all sorts, they were 1% high and 2% for 50 bond lengths, and 1% high and 13% for 53 coordination numbers. Between like materials the Tauc gap did no better than predicting no change. There were too few cases to judge dielectric constant κ. No formation energy or thermal conductivity was compared.", "properties": {"density": {"bar": "met", "least_change_taken_as_resolved": "10%"}, "Young's modulus": {"bar": "missed, with an error in a change of 20%, against a bar of 13% and 44% for predicting no change", "least_change_taken_as_resolved": "22%"}, "refractive index": {"bar": "missed, with an error in a change of 11%, against a bar of 3.5% and 22% for predicting no change", "least_change_taken_as_resolved": "13%"}, "mean bond length": {"bar": "missed, with an error in a change of 2.7% among films, against a bar of 2% and 22% for predicting no change", "least_change_taken_as_resolved": "4%"}, "mean coordination number": {"bar": "missed, with an error in a change of 13% (15% among films), against a bar of 10% and 69% for predicting no change", "least_change_taken_as_resolved": "17%"}}, "failed": {"Tauc gap, between like materials": "an error in a change of 29%, against a bar of 9% and 24% for predicting no change"}}, "atoms_in_the_cell": {"Ge": 24, "Sn": 14, "Te": 62}, "density_g_per_cm3": 5.725, "youngs_modulus_gpa": 28.728, "mean_coordination": 2.76, "mean_bond_length_angstrom": 2.793, "formation_energy_ev_per_atom": -0.022, "bulk_modulus_gpa": 20.909, "shear_modulus_gpa": 11.301, "failures": [], "structure_from_the_learned_potential": {"cubic_cell_side_angstrom": 14.834, "positions_angstrom": {"Ge": [[14.784, 12.765, 3.084], [1.897, 14.112, 2.323], [6.62, 4.653, 3.981], [7.361, 11.159, 1.141], [5.347, 3.572, 12.329], [8.242, 13.433, 4.469], [10.841, 7.029, 2.518], [3.232, 2.166, 9.326], [5.695, 5.804, 1.079], [8.525, 5.896, 5.406], [2.54, 6.944, 14.349], [6.365, 9.37, 5.303], [12.482, 13.104, 7.07], [7.257, 0.442, 12.221], [14.737, 0.232, 10.292], [1.668, 6.766, 10.655], [7.894, 11.285, 11.799], [10.839, 4.525, 7.886], [2.883, 4.051, 2.874], [10.343, 9.632, 5.025], [5.21, 0.747, 9.346], [4.184, 7.979, 12.863], [1.954, 5.06, 7.024], [10.95, 0.534, 11.108]], "Sn": [[6.271, 12.182, 8.603], [13.38, 3.295, 2.035], [8.638, 8.501, 8.621], [3.756, 1.734, 5.955], [9.852, 13.883, 14.734], [1.547, 12.574, 6.354], [1.428, 10.94, 14.19], [3.223, 0.31, 13.478], [13.825, 6.294, 4.676], [3.872, 8.496, 8.24], [13.763, 0.064, 13.95], [14.198, 7.966, 8.071], [13.883, 7.881, 0.297], [11.044, 1.812, 5.53]], "Te": [[6.98, 2.39, 10.289], [8.521, 7.971, 3.244], [10.905, 6.995, 6.949], [2.114, 7.434, 6.028], [4.615, 13.556, 10.818], [4.312, 6.337, 10.871], [11.85, 0.12, 1.773], [12.731, 8.721, 3.202], [11.726, 13.204, 12.602], [11.027, 6.688, 14.715], [8.813, 3.268, 6.848], [9.686, 1.919, 2.522], [12.969, 3.214, 7.361], [5.418, 9.492, 1.241], [5.228, 2.392, 3.596], [13.764, 9.831, 12.775], [1.391, 9.267, 9.808], [10.918, 10.205, 10.111], [2.522, 2.761, 11.712], [1.235, 0.994, 8.159], [5.813, 1.633, 14.255], [10.228, 14.318, 7.119], [6.253, 12.036, 3.326], [11.382, 4.766, 3.734], [9.523, 1.572, 13.22], [4.312, 10.845, 6.633], [1.222, 3.394, 5.166], [4.594, 6.431, 3.382], [7.792, 4.368, 1.515], [12.024, 4.127, 14.415], [0.499, 6.056, 12.982], [7.843, 5.007, 13.04], [8.901, 12.974, 10.108], [4.247, 4.268, 8.018], [13.662, 12.883, 9.384], [0.317, 5.568, 2.116], [6.938, 12.69, 13.826], [10.474, 12.036, 3.673], [13.442, 12.297, 0.936], [10.015, 10.919, 1.089], [9.695, 9.654, 12.685], [1.889, 8.729, 1.32], [6.51, 7.699, 14.17], [3.371, 12.741, 0.686], [10.686, 4.532, 10.474], [0.954, 13.548, 12.178], [3.331, 14.033, 4.51], [7.82, 14.763, 2.135], [13.344, 2.068, 11.503], [6.14, 0.047, 7.049], [1.565, 1.531, 1.052], [3.722, 10.459, 12.462], [8.255, 5.898, 10.431], [3.69, 4.601, 14.75], [12.329, 10.5, 7.008], [12.589, 8.002, 10.85], [6.381, 9.65, 10.369], [13.968, 14.272, 5.166], [8.299, 10.718, 6.668], [0.252, 5.12, 9.085], [0.899, 10.663, 4.182], [6.531, 7.007, 6.959]]}}, "structure_relaxed_by_dft": {"cubic_cell_side_angstrom": 14.862, "positions_angstrom": {"Ge": [[14.854, 12.852, 3.119], [1.934, 14.169, 2.285], [6.467, 4.69, 4.076], [7.472, 11.045, 1.199], [5.484, 3.626, 12.349], [8.254, 13.514, 4.537], [10.895, 7.0, 2.596], [3.263, 2.176, 9.448], [5.561, 5.918, 1.14], [8.498, 5.85, 5.378], [2.479, 6.9, 14.248], [6.461, 9.288, 5.264], [12.642, 13.193, 7.114], [7.281, 0.398, 12.312], [14.84, 0.32, 10.378], [1.549, 6.795, 10.571], [7.889, 11.244, 11.816], [10.799, 4.496, 7.88], [2.756, 4.152, 2.846], [10.4, 9.534, 5.028], [5.288, 0.793, 9.415], [4.092, 7.976, 12.751], [1.847, 5.033, 7.026], [11.004, 0.409, 11.16]], "Sn": [[6.234, 12.137, 8.59], [13.507, 3.23, 2.088], [8.684, 8.398, 8.592], [3.597, 1.679, 5.954], [9.883, 13.902, 14.818], [1.705, 12.525, 6.354], [1.411, 10.933, 14.216], [3.265, 0.357, 13.388], [13.996, 6.28, 4.641], [3.846, 8.531, 8.251], [13.803, 0.115, 14.042], [14.112, 8.048, 8.024], [13.862, 7.974, 0.237], [11.01, 1.798, 5.476]], "Te": [[7.201, 2.3, 10.357], [8.544, 8.068, 3.308], [10.921, 6.993, 6.902], [2.116, 7.412, 6.043], [4.704, 13.642, 10.929], [4.178, 6.282, 10.773], [11.818, 0.199, 1.844], [12.783, 8.731, 3.245], [11.778, 13.166, 12.749], [11.106, 6.592, 14.781], [8.749, 3.263, 6.774], [9.643, 2.011, 2.389], [12.924, 3.085, 7.437], [5.283, 9.62, 1.108], [5.136, 2.417, 3.669], [13.806, 9.829, 12.657], [1.329, 9.327, 9.719], [10.903, 10.313, 10.012], [2.37, 2.751, 11.765], [1.397, 0.901, 8.191], [5.787, 1.668, 14.286], [10.321, 14.297, 7.11], [6.392, 11.941, 3.39], [11.527, 4.706, 3.783], [9.564, 1.513, 13.281], [4.306, 10.808, 6.545], [1.054, 3.47, 5.091], [4.446, 6.491, 3.479], [7.664, 4.506, 1.587], [12.136, 4.031, 14.462], [0.38, 6.074, 12.889], [7.772, 4.905, 13.255], [8.906, 12.933, 10.117], [4.164, 4.216, 7.988], [13.745, 12.991, 9.462], [0.332, 5.602, 2.011], [7.107, 12.702, 13.932], [10.519, 12.095, 3.827], [13.515, 12.369, 0.972], [10.189, 11.088, 1.256], [9.854, 9.782, 12.672], [1.979, 8.683, 1.243], [6.391, 7.728, 14.158], [3.396, 12.79, 0.62], [10.711, 4.552, 10.475], [0.974, 13.599, 12.274], [3.434, 14.035, 4.438], [7.798, 14.825, 2.199], [13.261, 2.074, 11.572], [5.955, 0.016, 7.039], [1.592, 1.554, 0.992], [3.649, 10.47, 12.377], [8.567, 6.307, 10.825], [3.659, 4.59, 14.752], [12.45, 10.568, 7.036], [12.576, 8.062, 10.745], [6.394, 9.594, 10.303], [14.187, 14.384, 5.247], [8.338, 10.664, 6.719], [0.084, 5.096, 9.051], [0.977, 10.72, 4.135], [6.599, 6.974, 6.961]]}}, "run_times": ["melt and quench on a learned NEP in LAMMPS, and an anneal on PET-MAD-S 1.6, 6 runs (100 atoms): 845 to 1,338 s each on 4 vCPUs (AMD EPYC).", "r²SCAN+rVV10 relaxation in VASP, 6 runs (100 atoms): 548 to 2,118 s each on 16 vCPUs (AMD EPYC, Intel Xeon).", "r²SCAN response to a field in VASP (100 atoms): 2,632 s on 16 vCPUs (Intel Xeon).", "r²SCAN+rVV10 force constants in VASP (100 atoms): 430 s on 16 vCPUs (AMD EPYC).", "r²SCAN+rVV10 elastic constants in VASP, 6 runs (100 atoms): 701 to 1,207 s each on 16 vCPUs (AMD EPYC, Intel Xeon).", "HSE06 levels in VASP, 4 runs (100 atoms): 166 to 373 s each on 16 vCPUs (AMD EPYC).", "r²SCAN optical spectrum in VASP, 4 runs (100 atoms): 335 to 926 s each on 16 vCPUs (AMD EPYC, Intel Xeon).", "r²SCAN response to a field in VASP, with no result, 3 runs: 46 to 106 s each on 16 vCPUs (AMD EPYC)."]}